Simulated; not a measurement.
{"formula": "Li3MnCl6", "space_group": "P2_1/c", "property": "magnetic ground state among collinear orders", "method": {"name": "r²SCAN+U (U = 1.7 eV on Mn)", "program": "dft", "known_error": "On oxides and halides with a U in our tests, it told rightly whether a magnet has a net moment or is an antiferromagnet in 158 of 184, missed measured ordered moments by 0.3 μB on average, and gave an order to 10 of 11 that really have none. Its competing phases and elements may have used any of our builds. Put on one zero, their energies agreed within 0.13 meV per atom in nine of ten, but about one magnetic run in fifty ended in another state."}, "notes": ["The moments are spins alone, and a site's is that within a sphere whose radius is about 0.4 of its atom's shortest bond.", "A label such as Cl1 counts that element's sites, in the structure's order.", "In our tests on five chlorides and bromides, the gap in r²SCAN with a U was up to 1.5 eV too narrow."], "caution": "Some of these results are doubtful; see the notes after them.", "values": {"magnetic_order": "antiferromagnetic", "kind_of_order_is_decided_in_this_method": false, "net_moment_μB_per_formula_unit": 0.0, "site_moments_μB": {"Mn": [3.78, -3.78], "Cl1": [0.04, -0.04], "Cl2": [0.04, -0.04], "Cl3": [0.05, -0.05]}, "list_of_orders": [{"order": "the ground state's order (spins opposed in none of the Mn–Mn pairs at 6.17 Å, all at 6.47 Å, none at 6.84 Å and all at 6.87 Å)", "energy_meV_per_magnetic_atom": -0.4}, {"order": "spins opposed in none of the Mn–Mn pairs at 6.17 Å, half at 6.47 Å, none at 6.84 Å and half at 6.87 Å", "energy_meV_per_magnetic_atom": -0.2}, {"order": "parallel spins", "energy_meV_per_magnetic_atom": 0}, {"order": "spins opposed in none of the Mn–Mn pairs at 6.17 Å, half at 6.47 Å, all at 6.84 Å and half at 6.87 Å", "energy_meV_per_magnetic_atom": 0.1}, {"order": "spins opposed in all of the Mn–Mn pairs at 6.17 Å, none at 6.47 Å, none at 6.84 Å and all at 6.87 Å", "energy_meV_per_magnetic_atom": 0.4}]}, "structure": {"cell": {"a": 6.167, "b": 6.84, "c": 10.975, "beta": 118.84}, "sites": [["Li", "2a", 0, 0, 0], ["Li", "4e", 0.1444, 0.1134, 0.6768], ["Mn", "2d", 0.5, 0, 0.5], ["Cl", "4e", 0.1122, 0.0545, 0.2487], ["Cl", "4e", 0.2443, 0.6721, 0.064], ["Cl", "4e", 0.4002, 0.2169, 0.0731]], "relaxed_in": "r²SCAN+U (U = 1.7 eV on Mn)", "starting_structure": "a calculated one from the Alexandria database"}, "ground_state": {"method": "r²SCAN+U", "program": "dft", "energy_above_hull_meV_per_atom": 47}, "notes_on_the_results": {"notes": ["By their coarse meshes of k-points, the list's energies can be several meV off.", "The magnetic order is undecided, since the lowest states are too close to rank with confidence. One of them has a net moment of 4.0 μB per formula unit, and the values are for another. Spins are parallel out to 6.17 Å, and opposed in all of the Mn–Mn pairs at 6.47 Å and in none at 6.84 Å. The spins form alternating (001) layers, 4.8 Å apart. With its spins parallel, the net moment is 4.00 μB per formula unit, which counts the spin outside the spheres too.", "This is the lowest state found from nine collinear starts. The list's distances and energies, per Mn, are from rougher runs with fewer k-points, on the structure relaxed from parallel spins. With the full k-points, and relaxed only where that promised a gain, this state lies 0.4 meV per Mn below parallel spins. Relaxing this order promised next to no gain, so its structure is the one to which the parallel start relaxed. In the rougher runs, an opposed order at +0.4 meV per Mn has a gap in r²SCAN+U that is 0.08 eV wider than parallel spins'. The list leaves out further states, from +0.8 up.", "The electrons with a U may settle in several states, and this is the lowest that a search found in this cell."]}}